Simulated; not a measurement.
{"formula": "K2Hf(AsO4)2", "space_group": "P-3", "property": "Bader charges", "method": {"name": "r²SCAN, with Bader's analysis of the density", "program": "our DFT code", "known_error": "In our tests on over 100 crystals, our DFT code's and VASP's mean charges of an element differed by 0.01 e in the median, and by about 0.3 e at most, in perchlorates, where our DFT code's match a calculation with all the electrons."}, "notes": ["A Bader charge is not an oxidation state: in a salt it's usually smaller, and in an alloy it also counts how the atoms share the space.", "Our own script averages the atoms' charges, and gives any maximum of the density on a bond between two like atoms of a non-metal or metalloid to those atoms.", "The values leave out spin–orbit coupling.", "The remaining notes are on the crystal's structure and ground state.", "The gap in r²SCAN is typically 20 to 30% too narrow, by our tests."], "values": {"mean_charges_e": {"K": 0.89, "Hf": 2.82, "As": 2.85, "O": -1.29}, "mean_basin_volumes_Å3": {"K": 20.7, "Hf": 9.9, "As": 7.6, "O": 17.2}}, "structure": {"cell": {"a": 5.257, "c": 9.311}, "sites": [["K", "2d", "1/3", "2/3", 0.3524], ["Hf", "1a", 0, 0, 0], ["As", "2d", "1/3", "2/3", 0.8096], ["O", "2d", "1/3", "2/3", 0.6314], ["O", "6g", 0.0535, 0.343, 0.8696]], "relaxed_in": "r²SCAN", "starting_structure": "a calculated one, made by putting other elements into a structure from the Materials Project or the Crystallography Open Database and relaxing it with the learned potential PET-OMat"}, "ground_state": {"method": "r²SCAN", "program": "our DFT code", "energy_above_hull_meV_per_atom": 0, "magnetic_order": "none"}, "notes_on_the_results": {"notes": ["The basins leave out 8% of the cell, where the density is under 0.001 electrons per bohr³."]}, "run_times": {"this_property": ["Our DFT code, r²SCAN single point with Bader charges (13 atoms, 196 k-points): 16 s on 4 vCPUs (Intel Xeon)."]}}